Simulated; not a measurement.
{"formula": "Sc8CSe3S3", "space_group": "R-3m", "property": "relaxed structure and formation energy", "method": {"name": "r²SCAN", "program": "dft", "known_error": "On compounds other than oxides and halides in our tests, it missed measured formation enthalpies by 0.06 eV per atom and volumes by 1.6% on average. Its competing phases and elements may have used any of our builds. Put on one zero, their energies agreed within 0.13 meV per atom in nine of ten, but about one magnetic run in fifty ended in another state."}, "notes": ["A learned potential took the relaxation's first steps, and DFT finished it. No distortion of lower symmetry was looked for, except any that an order of spins or orbitals brings, so the crystal may be unstable against one.", "The hull is built from a list of measured and predicted phases of these elements, in the same method. Most of those were relaxed by a learned potential and then loosely by DFT, which in a few left the potential's cell as it was.", "In our tests the cohesive energies of 22 transition metals missed by 0.4 eV per atom on average, and a compound carries its elements' errors in proportion.", "The states at the Fermi level are averaged over about 0.1 eV.", "A label such as Sc1 counts that element's sites, in the structure's order.", "The formation energy is relative to hcp Sc (ferromagnetic in r²SCAN, unlike the real metal; the moments lower that metal by about 40 meV per Sc atom), graphite, trigonal Se and orthorhombic S₈.", "Our list of phases has no other structure of this formula, so none was compared."], "values": {"formation_energy_eV_per_atom": -1.708, "energy_above_hull_meV_per_atom": 38, "cohesive_energy_eV_per_atom": 5.46, "band_gap_eV": 0.0, "states_at_fermi_level_per_eV_per_atom": 0.53, "unenhanced_sommerfeld_coefficient_mJ_per_K2_per_mol_of_atoms": 1.24, "density_g_per_cm3": 4.02, "volume_Å3_per_atom": 19.4, "magnetic_order": "none", "dimensions_of_bonding": 3, "is_polar": false, "nearest_neighbours_Å": {"Sc–C": 2.31, "Sc–S": 2.53, "Sc–Se": 2.72}, "neighbours": {"Sc1": "3 S at 2.53 Å, 3 Se at 2.74 Å and 9 Sc (3 at 3.54 and 6 at 3.69 Å) [ScS₃Se₃ octahedron, angles 85 to 94°]", "Sc2": "1 C at 2.31 Å, 2 S at 2.58 Å, 2 Se at 2.72 Å and 7 Sc at 3.22 to 3.69 Å", "C": "6 Sc at 2.31 Å", "Se": "6 Sc (4 at 2.72 and 2 at 2.74 Å)", "S": "6 Sc (2 at 2.53 and 4 at 2.58 Å)"}, "lowest_mixture_of_other_formulas": [{"formula": "Sc6CSe3S2", "space_group": "C2/m", "share_of_atoms": 0.533, "formation_energy_eV_per_atom": -1.82, "structure_is_from": "Alexandria"}, {"formula": "Sc2SeS", "space_group": "P6_3/mmc", "share_of_atoms": 0.267, "formation_energy_eV_per_atom": -2.017, "structure_is_by_analogy": true}, {"formula": "Sc3CS2", "space_group": "C2/m", "share_of_atoms": 0.133, "formation_energy_eV_per_atom": -1.777, "structure_is_by_analogy": true}, {"formula": "Sc", "share_of_atoms": 0.067}], "energy_above_that_mixture_meV_per_atom": 38}, "structure": {"cell": {"a": 7.37, "c": 18.558}, "sites": [["Sc", "6c", 0, 0, 0.2596], ["Sc", "18h", 0.1503, 0.8497, 0.0695], ["C", "3a", 0, 0, 0], ["Se", "9d", 0.5, 0, 0.5], ["S", "9e", 0.5, 0, 0]], "relaxed_in": "r²SCAN", "before_relaxation": {"source": "a calculated one from the Alexandria database", "space_group": "R-3m", "cell": {"a": 7.395, "c": 18.673}, "sites": [["Sc", "6c", 0, 0, 0.2601], ["Sc", "18h", 0.1492, 0.8508, 0.0689], ["C", "3a", 0, 0, 0], ["Se", "9d", 0.5, 0, 0.5], ["S", "9e", 0.5, 0, 0]]}}, "notes_on_the_results": {"notes": ["Through its 3 Se and 3 S, Sc1 shares edges with 12 Sc, and corners with 6 Sc (Sc–S/Se–Sc 180°). Through its 1 C, 2 Se and 2 S, Sc2 shares edges with 8 Sc, and corners with 9 Sc (Sc–S/Se/C–Sc 103 to 180°).", "No lower state came from starting with parallel or opposed spins. The first, coarse run had moments, which died in the relaxation."]}, "run_times": {"relaxation_and_ground_state": ["The learned potential PET-MAD, first guess at the structure, which DFT may not use (15 atoms): 16 s on 4 vCPUs (AMD EPYC).", "r²SCAN single point, 7 runs (15 atoms): from 11 s (5×5×5 k-mesh, light settings) to 42 s (5×5×5 k-mesh, spin-polarised, light settings) on 4 vCPUs (AMD EPYC), summing to 2.3 min.", "r²SCAN single point, 5 runs: from 10 s (15 atoms, 7×7×7 k-mesh) to 33 s (15 atoms, 5×5×5 k-mesh, spin-polarised, light settings) on 16 vCPUs (AMD EPYC), summing to 99 s.", "r²SCAN relaxation, 2 runs (15 atoms, 5×5×5 k-mesh, spin-polarised, 5 steps): 22 to 26 s each on 16 vCPUs (AMD EPYC).", "r²SCAN single point with band energies (15 atoms, 196 k-points, bands at 101 k-points): 15 s on 16 vCPUs (AMD EPYC).", "Together these used 53 vCPU-minutes."]}}